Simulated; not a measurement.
{"formula": "SrCa2Ga", "space_group": "Pnma", "property": "orbital make-up of the electronic states", "method": {"name": "r²SCAN, with Löwdin's projections of the states", "program": "our DFT code", "known_error": "In our tests on 61 crystals, our DFT code and VASP agreed within 0.05 eV on a centre and 1 point on a share nine times in ten, but another choice of orbitals often changes a share by 10 to 60% of itself, and typically moves a centre by 0.1 eV, or by 0.3 for an early metal's d and 0.7 for a metal's p."}, "notes": ["Our DFT code projects the states on free atoms' orbitals, made orthogonal by Löwdin's method, and our own script averages over energy, so counts and shares are approximate.", "A shell's centre is the mean energy of the middle 80% of its filled states, over all its element's atoms, and its marks are the means around their 10% and 90% points. Its count includes its share of the bonds, so a formally empty shell has one too.", "Energies are from the Fermi level, and states are counted down to −17 eV. A shell may have gaps between its marks, so its centre is a mean and needn't be a level. Weight in a distant band can pull a mark far out, and the centre too.", "Densities of states are of both spins, and are converged to about 5%, except beside narrow peaks and in dips. Those at the Fermi level are averaged over about 0.1 eV, so beside a steep edge they take in its tail.", "The rest of the states lies in shells that aren't named, such as most elements' outer s, or in no orbital, as between the atoms. Most metals' empty p shells aren't projected on, so their neighbours' counts and shares take in part of that weight.", "The empty d shells of Sr and Ca are projected on for the shares, and not for the counts.", "The d shells of Sr and Ca are wide enough to take in part of the neighbours' states, so their weight at the Fermi level can be too high."], "caution": "The crystal's structure or ground state is in some doubt; see the notes after the results.", "values": {"filled_shells": {"Ga 4s": {"electrons_per_atom": 1.7, "centre_eV": -5.73, "lower_mark_eV": -6.2, "upper_mark_eV": -3.4}, "Ga 4p": {"electrons_per_atom": 3.7, "centre_eV": -1.09, "lower_mark_eV": -2.3, "upper_mark_eV": -0.3}}, "states_at_the_fermi_level_per_eV_per_atom": 0.47, "mean_states_per_eV_per_atom_in_ranges_from_the_fermi_level": {"−1.5 to 0 eV": 0.72, "−0.3 to 0 eV": 0.55, "0 to 0.3 eV": 0.51, "0 to 1.5 eV": 1.0}, "shares_at_the_fermi_level_percent": {"Ca 3d": 35, "Sr 4d": 27, "Ga 4p": 23, "Ga 4s": 1, "the rest": 14}, "states_at_the_fermi_level_per_eV_per_atom_of_its_element": {"Sr 4d": 0.5, "Ca 3d": 0.33, "Ga 4s": 0.015, "Ga 4p": 0.44}}, "structure": {"cell": {"a": 9.002, "b": 9.539, "c": 6.677}, "sites": [["Sr", "4c", 0.033, 0.25, 0.1023], ["Ca", "8d", 0.1683, 0.0599, 0.6293], ["Ga", "4c", 0.3768, 0.25, 0.922]], "relaxed_in": "r²SCAN", "starting_structure": "a calculated one from the Alexandria database"}, "ground_state": {"method": "r²SCAN", "program": "our DFT code", "energy_above_hull_meV_per_atom": 30, "magnetic_order": "ferromagnetic", "kind_of_order_is_decided_in_this_method": false}, "notes_on_the_results": {"notes": ["Within 1.5 eV of the Fermi level the density of states, per eV and atom and averaged over about 0.1 eV, is highest (1.33) at +0.85 eV. Within 1.5 eV of the Fermi level it is lowest (0.43) at +0.05 eV.", "The remaining notes are on the crystal's structure and ground state.", "DFT often gives a metal weak moments that the real one lacks, so this one's may not be real."]}, "run_times": {"this_property": ["Our DFT code, r²SCAN single point with density of states, 4 runs (16 atoms, 96 k-points, 560-point k-mesh for the density of states, spin-polarised): 99 s to 5.8 min each on 16 vCPUs, summing to 12 min.", "Of these, the runs added for the analysis of the shells (methods run: r²SCAN) used 2.0 vCPU-hours.", "Of these, the runs added for the analysis of the Fermi level (methods run: r²SCAN) used 78 vCPU-minutes.", "A calculation may also rest on runs that weren't added for it."]}}